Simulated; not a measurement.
{"material": "amorphous SiO₂/largely crystalline HfO₂ with an oxide layer of 75% Sn and 25% Ag", "family": "dipole layers between amorphous silica and largely crystalline hafnia", "design": {"dopant": "Sn", "codopant": "Ag", "share": 25}, "added_cations_1e14_per_cm2": {"Ag": 1.81, "Sn": 5.44}, "method": "Learned potentials made this structure. NEP89 quenched the two films, and PET-MAD relaxed them, and then, with every mass set to 25 u, melted the middle of the stack at 5000 K, held it at 3200 K for 4.5 ps, cooled it to 1400 K in 9 ps and then to 100 K, and relaxed it. r²SCAN at 500 eV (PAW, Γ point, dipole correction) then relaxed it for up to 12 steps, towards 0.12 eV/Å. Atoms tagged 0 stayed where the potentials put them, and those tagged 2 moved as one body. The undoped stacks' and crystalline oxides' values were calculated beforehand in the DFT code, with the same PAW files. A threshold shift is the vacuum step of a blank, which is the same stack with a layer of HfO₂, less this stack's.", "check_against_measurements": "This method missed its check: for six elements, differences between mean shifts were 0.32 V off, where 0.25 was allowed and predicting no change gives 0.44. That supports a large change's direction, and not its size. The other quantities are unchecked. No measured shift was compared for Ag. No measured shift was compared for Sn.", "limits": "There is no silicon channel, gate metal or fixed charge, and the layer was put at the interface by hand. The potentials have no explicit long-range electrostatics. PET-MAD's energies favour large dipoles more than r²SCAN's do, so it probably exaggerates differences between layers. The slab's free faces can set its gap. The melt's height is fixed by an assumed volume for each oxide, which the added thickness mostly repeats.", "note": "This is one small glass. Its step scatters from glass to glass by 0.6 to 1.2 V, depending on the layer, so only the mean of many is a prediction. A state's shares are as the DFT code divides it among the atoms, and another division would give other shares.", "zero_of_the_shifts": "The blank only adds HfO₂ to HfO₂, which should shift nothing, yet its vacuum step lies 0.26 ± 0.05 V from that of the stack with no layer, for an unknown cause. So the zero of these shifts is unsure by about that much, and those from the blank were mostly more negative than the measured ones. This layer's mean shift is negative from the blank and positive from the stack with no layer, so the calculation doesn't show which way it moves a threshold.", "threshold_shift_of_all_cells_V": {"mean": -0.268, "standard_error": 0.071, "cells": 116, "mean_from_the_stack_with_no_layer": 0.018}, "r2SCAN": {"vacuum_step_hafnia_less_silica_eV": -1.586, "slab_gap_eV": 2.223, "highest_filled_state_shares": {"Si": 0.0, "O": 0.41, "Hf": 0.02, "Sn": 0.0, "Ag": 0.56}, "lowest_empty_state_shares": {"Si": 0.01, "O": 0.59, "Hf": 0.04, "Sn": 0.29, "Ag": 0.06}, "threshold_shift_V": 0.735, "largest_force_left_eV_per_angstrom": 0.046, "dopants": {"Ag": {"effective_coordination_number": 4.43, "oxygen_bond_angstrom": 2.373, "share_of_its_oxygens_on_Si": 0.2, "share_of_its_oxygens_on_Hf": 0.7}, "Sn": {"effective_coordination_number": 4.38, "oxygen_bond_angstrom": 1.976, "share_of_its_oxygens_on_Si": 0.1, "share_of_its_oxygens_on_Hf": 0.62}}, "Si_O_Si_bridges": 46, "oxygens_on_one_Si": 4, "O_O_bonds": 0}, "structure_from_the_learned_potentials": {"cell_angstrom": [10.5, 10.5, 29.0], "elements": "Si O Si O O O O O O Si O O O O Si Si O Si O Si O O O O Si O Si Si O O Si O O Si Si Si O O O Si O Si O O O Si Si Si Si O O O O O O O O O O O Si Si O O Si O O Si O O O O O O O Hf Hf O O Hf O O O Hf O O Hf O Hf O O Hf O Hf O O Hf Hf O O Hf O O Hf O O O O Hf Hf Hf O O O O O Hf O Hf O O O O O O O O Hf Hf O O O Hf Hf Hf O O O O O O Hf Hf O O O O Sn O Sn O Ag O O O O O O Sn O O Sn Sn Sn Ag", "tags": "000101000011010100011110011110011111011001010010000110010001110111100011112121111121212121212111112212112121222211122122222112111221221212221222111111111111111111111", "positions_angstrom": [[9.522, 5.212, 6.319], [1.116, 10.161, 7.53], [8.882, 2.516, 6.312], [1.254, 0.508, 12.248], [2.77, 6.05, 5.487], [8.185, 2.722, 12.379], [8.828, 3.955, 5.535], [6.67, 3.954, 8.885], [2.35, 8.626, 5.604], [1.227, 9.735, 5.94], [10.464, 7.45, 12.273], [8.218, 6.11, 12.615], [7.623, 1.512, 6.045], [4.368, 8.368, 9.916], [9.323, 7.994, 6.259], [3.398, 4.428, 9.029], [2.025, 3.406, 5.224], [4.542, 7.228, 8.77], [2.175, 1.933, 7.275], [2.517, 0.991, 11.396], [8.702, 1.364, 10.361], [0.141, 1.313, 8.893], [2.692, 2.644, 11.78], [5.944, 7.46, 7.951], [6.15, 8.318, 6.571], [3.73, 10.418, 11.623], [8.865, 7.352, 11.791], [10.062, 7.921, 9.354], [2.517, 0.877, 9.756], [8.635, 5.38, 7.687], [1.447, 2.0, 5.818], [6.749, 0.411, 12.679], [6.062, 2.222, 10.894], [6.657, 9.268, 12.79], [9.164, 2.773, 11.082], [1.595, 3.839, 11.3], [1.71, 0.561, 5.097], [4.271, 3.126, 9.329], [4.701, 3.976, 15.881], [3.375, 7.465, 6.055], [9.518, 6.581, 5.476], [6.692, 2.028, 12.392], [7.717, 8.217, 6.151], [4.256, 5.765, 9.431], [3.365, 7.484, 7.68], [2.111, 4.739, 6.2], [1.342, 6.975, 11.491], [8.258, 4.146, 8.662], [6.875, 0.624, 7.211], [3.033, 4.495, 7.496], [9.944, 7.774, 7.765], [9.711, 10.482, 14.21], [0.198, 3.058, 11.507], [5.924, 9.937, 6.664], [8.842, 2.826, 7.91], [9.859, 9.486, 9.735], [4.935, 7.755, 5.6], [0.576, 4.932, 6.699], [10.242, 9.147, 5.57], [0.979, 7.294, 9.914], [9.304, 0.412, 9.179], [5.796, 2.661, 9.355], [5.98, 1.523, 8.204], [8.91, 7.106, 10.183], [3.953, 8.806, 11.433], [8.892, 4.079, 10.137], [7.965, 8.676, 12.02], [1.67, 0.915, 8.427], [10.326, 1.927, 5.94], [8.086, 10.448, 8.056], [1.982, 4.176, 9.769], [2.665, 7.863, 11.853], [4.639, 9.852, 16.617], [8.441, 3.603, 19.651], [1.427, 4.631, 23.899], [1.449, 0.104, 18.308], [8.432, 6.076, 22.368], [1.602, 1.981, 15.02], [8.222, 8.682, 19.706], [10.014, 7.444, 19.783], [10.17, 4.183, 14.193], [0.081, 9.052, 18.68], [6.675, 2.241, 21.893], [10.19, 2.509, 19.756], [1.42, 2.188, 23.836], [4.92, 3.47, 19.637], [3.176, 3.484, 23.475], [1.429, 6.749, 20.193], [6.677, 3.49, 23.479], [9.973, 3.702, 17.399], [4.93, 9.882, 23.895], [3.215, 2.527, 19.831], [10.174, 7.483, 21.878], [3.388, 7.41, 19.679], [6.872, 6.233, 18.081], [1.879, 7.527, 16.354], [0.008, 8.132, 16.645], [8.28, 4.877, 18.004], [6.68, 10.21, 22.082], [8.433, 9.888, 23.893], [8.062, 10.29, 15.17], [3.18, 4.954, 22.083], [9.772, 6.61, 17.898], [6.657, 7.242, 19.728], [10.176, 10.21, 22.072], [8.474, 1.116, 20.261], [3.175, 2.233, 21.887], [4.385, 7.028, 15.221], [4.93, 0.825, 22.373], [10.18, 8.737, 23.461], [1.428, 0.822, 22.36], [10.168, 2.237, 21.881], [1.368, 1.006, 20.22], [2.837, 9.238, 18.888], [8.709, 9.445, 16.827], [8.428, 2.195, 23.845], [4.93, 6.073, 22.372], [6.896, 3.354, 17.697], [3.181, 8.736, 23.465], [6.69, 7.489, 21.886], [3.183, 7.482, 21.883], [3.182, 10.206, 22.075], [4.924, 4.634, 23.903], [1.928, 4.734, 16.127], [4.833, 0.99, 20.226], [1.429, 7.44, 23.831], [6.654, 0.657, 18.416], [6.537, 3.29, 15.646], [8.517, 10.328, 18.66], [8.439, 7.445, 23.844], [6.679, 4.961, 22.09], [10.117, 1.14, 18.253], [8.428, 0.829, 22.367], [1.429, 6.068, 22.364], [6.617, 2.438, 19.588], [4.923, 2.191, 23.849], [8.476, 6.166, 20.226], [4.935, 7.441, 23.842], [8.429, 4.639, 23.9], [10.178, 4.955, 22.079], [5.233, 8.602, 19.342], [6.685, 8.738, 23.471], [10.175, 3.485, 23.471], [1.431, 9.882, 23.886], [2.812, 9.688, 14.158], [1.084, 10.007, 16.357], [7.397, 1.533, 15.638], [3.389, 8.665, 15.703], [1.595, 5.38, 11.913], [0.542, 3.443, 15.768], [6.837, 8.996, 14.362], [3.656, 2.603, 14.123], [9.597, 7.365, 15.105], [7.828, 4.845, 15.737], [5.941, 2.784, 13.621], [3.142, 1.324, 18.182], [3.526, 6.242, 18.132], [1.446, 3.511, 19.704], [1.134, 0.195, 14.243], [4.964, 6.286, 20.348], [5.295, 8.557, 12.305], [8.98, 5.702, 14.356], [4.695, 10.339, 18.524], [3.663, 5.584, 16.302], [1.252, 5.273, 18.351]]}, "structure_after_r2SCAN": {"cell_angstrom": [10.5, 10.5, 29.0], "elements": "Si O Si O O O O O O Si O O O O Si Si O Si O Si O O O O Si O Si Si O O Si O O Si Si Si O O O Si O Si O O O Si Si Si Si O O O O O O O O O O O Si Si O O Si O O Si O O O O O O O Hf Hf O O Hf O O O Hf O O Hf O Hf O O Hf O Hf O O Hf Hf O O Hf O O Hf O O O O Hf Hf Hf O O O O O Hf O Hf O O O O O O O O Hf Hf O O O Hf Hf Hf O O O O O O Hf Hf O O O O Sn O Sn O Ag O O O O O O Sn O O Sn Sn Sn Ag", "tags": "000101000011010100011110011110011111011001010010000110010001110111100011112121111121212121212111112212112121222211122122222112111221221212221222111111111111111111111", "positions_angstrom": [[9.522, 5.212, 6.319], [1.116, 10.161, 7.53], [8.882, 2.516, 6.312], [1.359, 0.408, 12.301], [2.77, 6.05, 5.487], [8.238, 2.669, 12.381], [8.828, 3.955, 5.535], [6.67, 3.954, 8.885], [2.35, 8.626, 5.604], [1.227, 9.735, 5.94], [10.532, 7.393, 12.267], [8.334, 5.979, 12.61], [7.623, 1.512, 6.045], [4.395, 8.367, 9.909], [9.323, 7.994, 6.259], [3.409, 4.417, 9.024], [2.025, 3.406, 5.224], [4.542, 7.228, 8.77], [2.175, 1.933, 7.275], [2.565, 0.952, 11.4], [8.708, 1.351, 10.342], [0.14, 1.306, 8.889], [2.718, 2.598, 11.772], [5.944, 7.46, 7.951], [6.15, 8.318, 6.571], [3.803, 10.398, 11.608], [8.942, 7.251, 11.795], [10.09, 7.907, 9.354], [2.505, 0.831, 9.763], [8.635, 5.38, 7.687], [1.447, 2.0, 5.818], [6.821, 0.304, 12.516], [6.091, 2.23, 10.902], [6.717, 9.193, 12.763], [9.192, 2.75, 11.061], [1.635, 3.792, 11.29], [1.71, 0.561, 5.097], [4.283, 3.119, 9.331], [4.958, 3.709, 15.986], [3.375, 7.465, 6.055], [9.518, 6.581, 5.476], [6.762, 1.926, 12.365], [7.717, 8.217, 6.151], [4.252, 5.764, 9.429], [3.365, 7.484, 7.68], [2.111, 4.739, 6.2], [1.401, 6.937, 11.463], [8.258, 4.146, 8.662], [6.875, 0.624, 7.211], [3.033, 4.495, 7.496], [9.944, 7.774, 7.765], [9.922, 10.13, 14.232], [0.233, 3.011, 11.471], [5.924, 9.937, 6.664], [8.842, 2.826, 7.91], [9.854, 9.468, 9.738], [4.935, 7.755, 5.6], [0.576, 4.932, 6.699], [10.242, 9.147, 5.57], [1.023, 7.296, 9.897], [9.308, 0.391, 9.168], [5.808, 2.658, 9.362], [5.98, 1.523, 8.204], [8.976, 7.043, 10.182], [4.002, 8.78, 11.436], [8.899, 4.064, 10.138], [8.018, 8.545, 12.039], [1.67, 0.915, 8.427], [10.326, 1.927, 5.94], [8.086, 10.448, 8.056], [1.997, 4.136, 9.756], [2.717, 7.826, 11.84], [4.881, 9.504, 16.636], [8.749, 3.229, 19.68], [1.717, 4.252, 23.928], [1.732, -0.234, 18.326], [8.722, 5.697, 22.398], [1.775, 1.74, 14.991], [8.521, 8.318, 19.745], [10.307, 7.09, 19.798], [10.472, 4.109, 14.108], [0.359, 8.721, 18.706], [6.966, 1.861, 21.922], [10.487, 2.136, 19.832], [1.711, 1.808, 23.865], [5.22, 3.094, 19.686], [3.466, 3.104, 23.504], [1.714, 6.38, 20.217], [6.967, 3.111, 23.508], [10.187, 3.426, 17.302], [5.22, 9.502, 23.924], [3.517, 2.156, 19.864], [10.464, 7.104, 21.907], [3.67, 7.059, 19.707], [7.174, 5.912, 18.09], [2.11, 7.238, 16.262], [0.243, 7.83, 16.645], [8.586, 4.549, 18.071], [6.97, 9.831, 22.111], [8.723, 9.509, 23.922], [8.285, 10.003, 15.217], [3.47, 4.575, 22.112], [10.079, 6.289, 17.901], [6.94, 6.89, 19.75], [10.467, 9.83, 22.101], [8.755, 0.747, 20.3], [3.465, 1.854, 21.917], [4.621, 6.743, 15.158], [5.22, 0.446, 22.402], [10.47, 8.358, 23.49], [1.718, 0.442, 22.39], [10.459, 1.858, 21.911], [1.66, 0.63, 20.252], [3.115, 8.888, 18.923], [8.958, 9.134, 16.858], [8.718, 1.816, 23.874], [5.22, 5.693, 22.401], [7.19, 3.033, 17.729], [3.472, 8.356, 23.495], [6.98, 7.109, 21.916], [3.474, 7.102, 21.912], [3.472, 9.827, 22.104], [5.214, 4.254, 23.932], [2.207, 4.403, 16.147], [5.118, 0.613, 20.246], [1.72, 7.061, 23.86], [6.942, 0.289, 18.428], [6.778, 3.022, 15.689], [8.825, 9.967, 18.706], [8.73, 7.065, 23.873], [6.969, 4.582, 22.119], [10.406, 0.815, 18.302], [8.718, 0.45, 22.396], [1.719, 5.688, 22.394], [6.918, 2.071, 19.597], [5.213, 1.811, 23.878], [8.776, 5.791, 20.225], [5.225, 7.062, 23.871], [8.72, 4.259, 23.929], [10.469, 4.576, 22.108], [5.518, 8.247, 19.36], [6.975, 8.359, 23.5], [10.466, 3.105, 23.5], [1.721, 9.502, 23.915], [3.04, 9.483, 14.149], [1.322, 9.722, 16.37], [7.708, 1.287, 15.6], [3.632, 8.385, 15.639], [1.654, 5.344, 11.884], [0.745, 3.25, 15.669], [6.892, 8.946, 14.343], [3.863, 2.279, 14.225], [9.769, 7.122, 15.115], [8.047, 4.564, 15.685], [6.044, 2.568, 13.678], [3.436, 0.972, 18.203], [3.768, 5.958, 18.117], [1.736, 3.136, 19.739], [1.33, -0.061, 14.258], [5.248, 5.931, 20.365], [5.338, 8.492, 12.304], [9.128, 5.493, 14.31], [4.969, 9.976, 18.539], [3.907, 5.325, 16.279], [1.519, 4.879, 18.376]]}, "run_times": ["melt and quench of 2 cells with the learned potential PET-MAD, 64 runs (165 atoms): 2,189 to 5,012 s each on 4 vCPUs (AMD EPYC, Intel Xeon).", "r²SCAN relaxation, 127 runs (165 atoms): 136 to 1,533 s each on 16 vCPUs (AMD EPYC, Intel Xeon).", "HSE06 single point, 4 runs (165 atoms): 758 to 1,166 s each on 16 vCPUs (Intel Xeon)."]}